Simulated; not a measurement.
{"material": "amorphous SiO₂/largely crystalline HfO₂ with an oxide layer of Al, at 3.6×10¹⁴ cations/cm²", "family": "thinner and thicker dipole layers between amorphous silica and largely crystalline hafnia", "design": {"dopant": "Al", "codopant": null, "share": 50, "cations": 4}, "added_cations_1e14_per_cm2": {"Al": 3.63}, "method": "Learned potentials made this structure. NEP89 quenched the two films, and PET-MAD relaxed them, and then, with every mass set to 25 u, melted the middle of the stack at 5000 K, held it at 3200 K for 4.5 ps, cooled it to 1400 K in 9 ps and then to 100 K, and relaxed it. r²SCAN at 500 eV (PAW, Γ point, dipole correction) then relaxed it for up to 12 steps, towards 0.12 eV/Å. Atoms tagged 0 stayed where the potentials put them, and those tagged 2 moved as one body. The undoped stacks' and crystalline oxides' values were calculated beforehand in the DFT code, with the same PAW files. A threshold shift is the vacuum step of a blank, which is the same stack with a layer of HfO₂, less this stack's. The blank's layer has as many cations as this one. What HSE06 adds to the blank is taken from a blank with eight. No cell was tested for whether bonds still join the silica to the hafnia.", "check_against_measurements": "At this dose the method failed its check. With La, Al and Y, mean shifts from the blank were 0.165 V off, where predicting no shift gives 0.166, though the three came out in the measured order. From the stack with no layer, which wasn't the check's zero, they were 0.05 V off. The measured values were interpolated or scaled from other doses, and the other elements and quantities are unchecked at this one. Measured with Al alone, in other stacks: +40 mV for each 10¹⁴/cm² (Suarez-Segovia et al., IEEE Electron Device Letters), and +0.12 V for 0.56 nm of its oxide (Zheng et al., IEEE Transactions on Electron Devices, 2022).", "limits": "There is no silicon channel, gate metal or fixed charge, and the layer was put at the interface by hand. The potentials have no explicit long-range electrostatics. PET-MAD's energies favour large dipoles more than r²SCAN's do, so it probably exaggerates differences between layers. The slab's free faces can set its gap. The melt's height is fixed by an assumed volume for each oxide, which the added thickness mostly repeats.", "note": "This is one small glass. Its step scatters from glass to glass by 0.6 to 1.2 V, depending on the layer, so only the mean of many is a prediction. A state's shares are as the DFT code divides it among the atoms, and another division would give other shares.", "zero_of_the_shifts": "The blank only adds HfO₂ to HfO₂, which should shift nothing, yet its vacuum step lies 0.21 ± 0.05 V from that of the stack with no layer, for an unknown cause. So the zero of these shifts is unsure by about that much, and those from the blank were mostly more negative than the measured ones.", "threshold_shift_of_all_cells_V": {"mean": 0.254, "standard_error": 0.081, "cells": 128, "mean_from_the_stack_with_no_layer": 0.468}, "r2SCAN": {"vacuum_step_hafnia_less_silica_eV": -0.948, "slab_gap_eV": 3.775, "highest_filled_state_shares": {"O": 0.95, "Si": 0.0, "Hf": 0.05, "Al": 0.0}, "lowest_empty_state_shares": {"O": 0.45, "Si": 0.03, "Hf": 0.51, "Al": 0.01}, "threshold_shift_V": -1.369, "largest_force_left_eV_per_angstrom": 2.108, "dopants": {"Al": {"effective_coordination_number": 3.93, "oxygen_bond_angstrom": 1.778, "share_of_its_oxygens_on_Si": 0.27, "share_of_its_oxygens_on_Hf": 0.73}}, "Si_O_Si_bridges": 43, "oxygens_on_one_Si": 11, "O_O_bonds": 0}, "structure_from_the_learned_potentials": {"cell_angstrom": [10.5, 10.5, 28.0], "elements": "O O Si O Si O O O O O Si Si O O O O O O O Si O O Si O O O O O Si O O O O Si O Si O Si O O Si O O O Si O O O Si O Si Si Si Si Si O O O O O O O O O Si Si Si Si O Si O Si Hf O O O Hf Hf O O O O O O Hf Hf O O O O O O O O O O O O O O O Hf Hf O O Hf Hf O O Hf Hf O O O Hf O O Hf Hf Hf O Hf O O O O O Hf O O Hf Hf O Hf O O O O Hf Hf O O Hf Hf O O Al O Al Al Al O O O", "tags": "0001001101111000001110110011010100000101011001001011111111001111100000001122122121212221211112212222221121111222212211221121211222112111121211121111111111", "positions_angstrom": [[3.497, 2.172, 6.484], [4.709, 10.22, 8.81], [0.591, 2.062, 8.845], [7.417, 2.581, 9.319], [2.102, 1.363, 6.494], [1.678, 7.81, 5.386], [0.931, 1.865, 10.378], [1.413, 5.346, 12.579], [9.574, 1.588, 8.502], [8.725, 1.111, 10.894], [6.068, 3.386, 9.291], [8.018, 6.648, 12.061], [3.896, 5.836, 10.889], [1.025, 2.388, 5.828], [9.637, 4.157, 6.576], [4.038, 8.484, 6.038], [7.383, 0.137, 8.453], [5.687, 0.768, 6.644], [4.791, 8.39, 10.677], [4.181, 4.317, 11.491], [10.451, 5.755, 10.349], [10.448, 8.305, 9.119], [4.749, 10.0, 10.428], [5.455, 3.775, 10.689], [1.365, 6.654, 7.766], [8.922, 6.267, 8.197], [8.336, 7.234, 10.556], [2.33, 7.748, 10.03], [2.509, 8.99, 6.144], [9.3, 1.413, 13.485], [2.26, 10.498, 5.618], [3.383, 0.092, 11.23], [4.19, 7.248, 8.414], [8.236, 1.189, 9.321], [9.948, 6.637, 5.851], [6.011, 10.142, 7.785], [7.526, 5.428, 6.157], [3.862, 7.225, 10.009], [5.747, 3.474, 6.558], [2.38, 8.481, 12.753], [4.978, 2.168, 7.098], [7.155, 5.27, 12.07], [7.216, 7.77, 12.838], [4.911, 2.234, 8.741], [9.001, 5.64, 6.705], [5.12, 1.448, 13.864], [5.216, 6.1, 6.518], [1.629, 1.094, 8.042], [10.443, 5.138, 11.893], [0.963, 3.523, 8.205], [3.133, 9.879, 12.894], [9.564, 6.898, 9.545], [5.855, 0.377, 12.904], [1.416, 0.494, 14.385], [6.6, 4.021, 12.943], [8.25, 8.329, 18.151], [4.899, 4.333, 12.984], [9.448, 6.167, 12.702], [6.573, 4.87, 8.611], [2.074, 9.091, 7.696], [6.761, 3.994, 14.528], [5.901, 0.348, 11.249], [9.798, 3.59, 11.926], [1.763, 0.68, 12.771], [8.868, 2.208, 12.144], [6.244, 4.941, 7.004], [4.938, 7.596, 7.046], [1.471, 7.997, 8.692], [6.199, 8.6, 7.318], [1.042, 6.544, 6.167], [1.518, 5.007, 5.883], [0.704, 3.779, 6.603], [7.745, 6.627, 17.112], [7.948, 0.222, 18.947], [6.332, 6.603, 20.799], [9.832, 4.08, 20.609], [9.737, 9.654, 18.407], [8.082, 5.487, 21.091], [8.078, 9.366, 22.545], [1.481, 6.772, 15.264], [6.332, 4.078, 20.607], [5.307, 9.394, 16.094], [2.832, 6.602, 20.801], [7.928, 3.102, 18.316], [4.582, 5.488, 21.091], [1.08, 0.24, 21.077], [8.085, 6.928, 22.611], [9.173, 0.577, 16.802], [9.831, 1.359, 20.791], [6.37, 0.971, 16.953], [9.691, 5.844, 17.007], [4.789, 9.556, 13.115], [3.709, 5.524, 16.52], [4.579, 9.367, 22.549], [4.582, 6.927, 22.614], [0.69, 8.441, 17.687], [6.329, 9.33, 20.596], [4.58, 4.114, 22.56], [9.832, 6.605, 20.789], [4.58, 1.672, 22.606], [9.832, 9.333, 20.594], [6.333, 8.077, 22.182], [5.279, 5.165, 15.287], [4.869, 5.189, 19.055], [2.832, 9.328, 20.595], [8.887, 10.429, 14.863], [9.781, 4.35, 18.476], [4.418, 6.766, 14.156], [7.113, 10.3, 13.717], [1.081, 5.488, 21.09], [9.832, 8.075, 22.176], [1.082, 4.114, 22.562], [1.081, 1.671, 22.608], [1.275, 1.838, 15.23], [2.832, 8.076, 22.182], [2.831, 1.354, 20.79], [2.892, 0.306, 17.021], [6.235, 8.334, 14.456], [9.832, 2.821, 22.189], [6.331, 2.82, 22.188], [0.282, 9.906, 14.66], [2.672, 9.428, 18.489], [8.08, 4.113, 22.564], [0.962, 5.465, 18.884], [2.83, 4.078, 20.606], [3.852, 2.624, 16.339], [7.966, 5.504, 18.966], [4.58, 0.238, 21.075], [1.077, 6.926, 22.611], [6.331, 1.355, 20.793], [4.673, 0.852, 15.782], [2.06, 2.117, 16.989], [8.081, 1.671, 22.61], [1.285, 6.612, 17.212], [4.578, 10.105, 18.895], [3.038, 7.498, 18.062], [0.467, 2.977, 17.758], [1.08, 9.366, 22.548], [2.462, 6.724, 13.63], [8.081, 0.241, 21.076], [3.059, 3.193, 11.477], [6.694, 6.605, 15.344], [6.272, 9.439, 18.061], [2.831, 2.82, 22.185], [7.287, 2.669, 12.343], [1.042, 0.125, 18.953], [7.869, 1.5, 17.691], [2.956, 10.342, 14.544], [2.279, 1.669, 11.365], [6.513, 4.376, 18.749], [4.441, 6.376, 17.872], [5.861, 7.485, 17.864], [6.389, 4.953, 17.051], [7.989, 8.752, 15.522]]}, "structure_after_r2SCAN": {"cell_angstrom": [10.5, 10.5, 28.0], "elements": "O O Si O Si O O O O O Si Si O O O O O O O Si O O Si O O O O O Si O O O O Si O Si O Si O O Si O O O Si O O O Si O Si Si Si Si Si O O O O O O O O O Si Si Si Si O Si O Si Hf O O O Hf Hf O O O O O O Hf Hf O O O O O O O O O O O O O O O Hf Hf O O Hf Hf O O Hf Hf O O O Hf O O Hf Hf Hf O Hf O O O O O Hf O O Hf Hf O Hf O O O O Hf Hf O O Hf Hf O O Al O Al Al Al O O O", "tags": "0001001101111000001110110011010100000101011001001011111111001111100000001122122121212221211112212222221121111222212211221121211222112111121211121111111111", "positions_angstrom": [[3.497, 2.172, 6.484], [4.709, 10.22, 8.81], [0.591, 2.062, 8.845], [7.414, 2.585, 9.275], [2.102, 1.363, 6.494], [1.678, 7.81, 5.386], [0.9, 1.854, 10.382], [1.274, 5.428, 12.546], [9.574, 1.588, 8.502], [8.658, 1.202, 10.922], [6.064, 3.391, 9.278], [7.918, 6.822, 11.984], [3.912, 5.924, 10.847], [1.025, 2.388, 5.828], [9.637, 4.157, 6.576], [4.038, 8.484, 6.038], [7.383, 0.137, 8.453], [5.687, 0.768, 6.644], [4.763, 8.485, 10.708], [4.166, 4.409, 11.432], [10.396, 5.855, 10.317], [10.448, 8.305, 9.119], [4.731, 10.092, 10.436], [5.421, 3.795, 10.648], [1.365, 6.654, 7.766], [8.922, 6.267, 8.197], [8.278, 7.394, 10.483], [2.33, 7.808, 10.038], [2.509, 8.99, 6.144], [9.342, 1.683, 13.444], [2.26, 10.498, 5.618], [3.411, 0.255, 11.234], [4.19, 7.248, 8.414], [8.236, 1.189, 9.321], [9.948, 6.637, 5.851], [6.011, 10.142, 7.785], [7.526, 5.428, 6.157], [3.871, 7.308, 10.008], [5.747, 3.474, 6.558], [2.357, 8.816, 12.826], [4.978, 2.168, 7.098], [7.007, 5.479, 11.926], [7.153, 7.968, 12.785], [4.911, 2.234, 8.741], [9.001, 5.64, 6.705], [5.15, 1.712, 13.754], [5.216, 6.1, 6.518], [1.629, 1.094, 8.042], [10.333, 5.258, 11.845], [0.963, 3.523, 8.205], [3.153, 10.173, 12.995], [9.514, 6.972, 9.518], [5.887, 0.622, 12.835], [1.551, 0.99, 14.443], [6.532, 4.281, 12.925], [8.128, 8.893, 18.031], [4.853, 4.391, 12.912], [9.322, 6.289, 12.64], [6.573, 4.87, 8.611], [2.074, 9.091, 7.696], [6.727, 4.513, 14.5], [5.912, 0.46, 11.192], [9.708, 3.732, 11.795], [1.898, 0.98, 12.826], [8.802, 2.388, 12.091], [6.244, 4.941, 7.004], [4.938, 7.596, 7.046], [1.471, 7.997, 8.692], [6.199, 8.6, 7.318], [1.042, 6.544, 6.167], [1.518, 5.007, 5.883], [0.704, 3.779, 6.603], [7.652, 7.174, 16.986], [7.898, 0.794, 18.862], [6.229, 7.256, 20.692], [9.729, 4.733, 20.502], [9.691, 10.145, 18.341], [7.979, 6.14, 20.984], [7.975, 10.02, 22.438], [1.147, 7.13, 15.14], [6.229, 4.731, 20.5], [5.409, 9.957, 16.031], [2.729, 7.255, 20.693], [8.02, 3.658, 18.174], [4.478, 6.141, 20.984], [0.977, 0.893, 20.97], [7.982, 7.581, 22.504], [9.038, 1.032, 16.667], [9.728, 2.012, 20.684], [6.265, 1.593, 16.976], [9.574, 6.39, 16.916], [4.809, 9.804, 13.159], [3.181, 5.929, 16.767], [4.476, 10.02, 22.441], [4.479, 7.58, 22.507], [0.62, 8.97, 17.598], [6.226, 9.984, 20.488], [4.477, 4.767, 22.453], [9.729, 7.258, 20.682], [4.476, 2.325, 22.498], [9.729, 9.986, 20.486], [6.229, 8.73, 22.074], [4.99, 5.254, 15.321], [4.758, 5.856, 18.998], [2.729, 9.981, 20.487], [8.962, 10.764, 14.815], [9.722, 4.941, 18.309], [3.943, 6.576, 14.146], [7.198, 10.617, 13.622], [0.977, 6.141, 20.982], [9.729, 8.728, 22.069], [0.979, 4.767, 22.454], [0.978, 2.324, 22.5], [1.488, 2.462, 15.025], [2.729, 8.73, 22.075], [2.728, 2.007, 20.682], [2.961, 1.454, 17.061], [6.347, 8.742, 14.432], [9.728, 3.474, 22.082], [6.228, 3.473, 22.08], [0.403, 10.458, 14.807], [2.582, 10.205, 18.36], [7.977, 4.766, 22.456], [0.845, 6.13, 18.826], [2.727, 4.731, 20.499], [4.195, 3.466, 15.743], [7.831, 6.106, 18.836], [4.477, 0.891, 20.968], [0.974, 7.579, 22.504], [6.228, 2.008, 20.686], [4.694, 1.363, 15.72], [2.292, 3.275, 16.626], [7.978, 2.324, 22.502], [1.382, 7.127, 17.132], [4.48, 10.756, 18.787], [3.025, 8.281, 17.89], [0.606, 3.813, 17.439], [0.977, 10.019, 22.44], [2.165, 6.954, 13.533], [7.978, 0.894, 20.969], [2.971, 3.371, 11.36], [6.341, 7.049, 15.367], [6.213, 9.99, 18.096], [2.728, 3.473, 22.078], [7.257, 2.893, 12.399], [0.92, 0.723, 18.858], [7.832, 2.056, 17.588], [3.035, 10.732, 14.672], [2.311, 1.805, 11.299], [6.37, 5.026, 18.698], [4.295, 6.99, 17.789], [5.757, 8.052, 17.799], [6.131, 5.381, 17.005], [8.087, 8.978, 15.401]]}, "run_times": ["melt and quench of 2 cells with the learned potential PET-MAD, 64 runs (154 atoms): 1,910 to 7,190 s each on 4 vCPUs (AMD EPYC, Intel Xeon).", "r²SCAN relaxation, 128 runs (154 atoms): 103 to 840 s each on 16 vCPUs (AMD EPYC, Intel Xeon).", "HSE06 single point, 4 runs (154 atoms): 361 to 595 s each on 16 vCPUs (AMD EPYC)."]}